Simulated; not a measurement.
{"formula": "LiInUCl6", "space_group": "P-31c", "property": "refractive index and optical absorption", "method": {"name": "r²SCAN+U by independent particles, moved to HSE06's gap, without excitons, local fields, phonons or spin–orbit coupling", "program": "dft", "known_error": "We have no test on magnets, and in our tests on 54 other crystals with direct gaps over 1.2 eV, it missed the refractive index measured below the gap by 3% on average."}, "notes": ["In a magnet one shift for all transitions is crude, and those within an ion's own shell, which colour many such crystals, are missing. With uranium, spin–orbit coupling could lower the edge by anything from almost nothing to about 1.2 eV, and no value from this spectrum is corrected for that. If p, d or f levels of uranium form a band edge, spin–orbit coupling mixes them, which can brighten a weak or forbidden transition, though not one that parity forbids. r²SCAN+U misplaces the f levels of uranium, so the transitions from or to them are unreliable.", "Spin–orbit coupling, which is left out, splits a partly filled f shell, and may change the gap and this spectrum markedly.", "The onsets share the error of HSE06's gap. We have no test on such magnets, and in our tests on four magnetic dioxides of actinides HSE06 missed the measured gap by 0.3 eV on average.", "The remaining notes are on the crystal's structure and ground state.", "The ground state's moments on uranium are the spins alone, without the orbital moments that spin–orbit coupling brings. The real moments on uranium, and their order, may be quite different, or they may vanish.", "In our tests on UO₂, CeO₂ and CeF₃, the gap in r²SCAN+U was about 1 to 3 eV too narrow (against the measured gaps in Chen and Kaltsoyannis, J. Phys. Chem. C 126, 11426, 2022; Lukens et al., Chemical Science, 2023; and Itoh et al., Journal of Luminescence, 2009).", "With spin–orbit coupling a gap in r²SCAN+U is usually too narrow, so it needn't be nearer the real one than the gap without.", "r²SCAN+U can choose the wrong magnetic order, or give one to a crystal that really has none."], "caution": "The crystal's structure or ground state is in some doubt; see the notes after the results.", "structure": {"cell": {"a": 6.749, "c": 13.977}, "sites": [["Li", "2c", "1/3", "2/3", 0.25], ["In", "2b", 0, 0, 0], ["U", "2d", "2/3", "1/3", 0.25], ["Cl", "12i", 0.0041, 0.3697, 0.1419]], "relaxed_in": "r²SCAN+U (U = 1 eV on uranium)", "starting_structure": "a calculated one from the Alexandria database"}, "values": {"refractive_index_at_long_wavelengths": 1.8, "electronic_permittivity": 3.24, "refractive_index_at_589_nm": 1.85, "refractive_index_at_589_nm_by_polarisation": {"across c": 1.85, "along c": 1.86}, "birefringence_at_long_wavelengths": 0.008, "birefringence_at_589_nm": 0.011, "abbe_number": 17, "onset_of_direct_absorption_at_1_per_μm_eV": 2.89, "onset_above_band_gap_eV": 0.18, "onset_of_direct_absorption_at_10_per_μm_eV": 5.28, "direct_absorption_at_589_nm_per_μm": 0, "efficiency_of_an_ideal_solar_cell_0.5_μm_thick_by_direct_absorption_percent": 5.0}, "ground_state": {"method": "r²SCAN+U", "program": "dft", "energy_above_hull_meV_per_atom": 61, "magnetic_order": "ferromagnetic", "kind_of_order_is_decided_in_this_method": false}, "notes_on_the_results": {"notes": ["Every transition is moved up by 1.25 eV, which makes the least direct gap 2.80 eV, as in HSE06. The band gap in HSE06 is 2.71 eV, and without phonons nothing is absorbed between the two.", "The transition across r²SCAN+U's least direct gap, at Γ, is weak: its Kane energy 2|p|²/m is 0.05 eV, as a mean over polarisations (0.08 across c and 0.00 along c). That is summed over the 4 transitions within about 0.03 eV of the lowest. The first transition at that point whose mean Kane energy is 1 eV or more lies 2.32 eV higher.", "The polarisations' onsets lie close together: their spread, from where one reaches 1 per μm to where all do, is 0.01 eV.", "Up to 10 eV, the mean ε₂, smoothed by 0.1 eV, has 6 peaks, of which the lowest in energy and the most prominent are 0.37 at 3.1 eV, 4.0 at 6.0 eV, 2.9 at 6.8 eV and 4.1 at 7.9 eV.", "Sunlight (AM1.5G) offers 3.9 mA/cm² above the band gap of 2.71 eV, of which a film 500 nm thick on a mirror, with no reflection at its front, absorbs 2.3 by direct transitions. With only the radiative loss of a perfect absorber with that gap, a film's efficiency would be 5.0%.", "The remaining notes are on the crystal's structure and ground state.", "The magnetic order is undecided, since the lowest states are too close to rank with confidence.", "The gap depends on the order: in r²SCAN+U and on the same k-points, another state, with opposed spins and no net moment, has a gap that is 0.12 eV wider."]}, "run_times": {"this_property": ["HSE06 single point with band energies (18 atoms, 18 k-points, bands at 2 k-points, spin-polarised): 7.8 min on 16 vCPUs (Intel Xeon).", "HSE06 single point with band energies (18 atoms, 18 k-points, bands at 2 k-points, spin-polarised): 2.3 min on 32 vCPUs (Intel Xeon).", "PBEsol+U single point, 2 runs (18 atoms, 12 k-points, spin-polarised): 25 to 29 s each on 4 vCPUs (Intel Xeon).", "PBEsol+U search for the lowest filling of the orbitals (18 atoms, 12 k-points, spin-polarised, light settings): 74 s on 4 vCPUs (Intel Xeon).", "r²SCAN+U single point with independent-particle optics, 2 runs (18 atoms, 75 k-points, spin-polarised): 47 s (1 k-point for the optics, 59 empty bands) and 3.0 min (120 empty bands, k·p interpolation between the k-points) on 16 vCPUs.", "Together these used 4.4 vCPU-hours."]}}